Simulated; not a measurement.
{"formula": "Ta2VMo6", "space_group": "C2/m", "property": "orbital make-up of the electronic states", "method": {"name": "r²SCAN, with Löwdin's projections of the states", "program": "our DFT code", "known_error": "In our tests on 61 crystals, our DFT code and VASP agreed within 0.05 eV on a centre and 1 point on a share nine times in ten, but another choice of orbitals often changes a share by 10 to 60% of itself, and typically moves a centre by 0.1 eV, or by 0.3 for an early metal's d and 0.7 for a metal's p."}, "notes": ["Our DFT code projects the states on free atoms' orbitals, made orthogonal by Löwdin's method, and our own script averages over energy, so counts and shares are approximate.", "A shell's centre is the mean energy of the middle 80% of its filled states, over all its element's atoms, and its marks are the means around their 10% and 90% points. Its count includes its share of the bonds, so a formally empty shell has one too.", "Energies are from the Fermi level, and states are counted down to −17 eV. A shell may have gaps between its marks, so its centre is a mean and needn't be a level. Weight in a distant band can pull a mark far out, and the centre too.", "Densities of states are of both spins, and are converged to about 5%, except beside narrow peaks and in dips. Those at the Fermi level are averaged over about 0.1 eV, so beside a steep edge they take in its tail.", "The rest of the states lies in shells that aren't named, such as most elements' outer s, or in no orbital, as between the atoms. Most metals' empty p shells aren't projected on, so their neighbours' counts and shares take in part of that weight.", "These states are calculated without spin–orbit coupling, which would split Ta 5d."], "structure": {"cell": {"a": 13.077, "b": 4.461, "c": 5.24, "beta": 111.29}, "sites": [["Ta", "4i", 0.1127, 0, 0.5599], ["V", "2a", 0, 0, 0], ["Mo", "4i", 0.2216, 0, 0.1172], ["Mo", "4i", 0.3346, 0, 0.6739], ["Mo", "4i", 0.4464, 0, 0.2208]], "relaxed_in": "r²SCAN", "starting_structure": "a calculated one from the Alexandria database"}, "values": {"filled_shells": {"Ta 5d": {"electrons_per_atom": 3.9, "centre_eV": -2.36, "lower_mark_eV": -4.3, "upper_mark_eV": -0.6}, "V 3d": {"electrons_per_atom": 3.8, "centre_eV": -1.61, "lower_mark_eV": -3.6, "upper_mark_eV": -0.4}, "Mo 4d": {"electrons_per_atom": 5.2, "centre_eV": -2.52, "lower_mark_eV": -4.3, "upper_mark_eV": -0.9}}, "states_at_the_fermi_level_per_eV_per_atom": 0.47, "mean_states_per_eV_per_atom_in_ranges_from_the_fermi_level": {"−1.5 to 0 eV": 1.03, "−0.3 to 0 eV": 0.49, "0 to 0.3 eV": 0.48, "0 to 1.5 eV": 0.67}, "shares_at_the_fermi_level_percent": {"Mo 4d": 48, "Ta 5d": 18, "V 3d": 14, "the rest": 20}, "states_at_the_fermi_level_per_eV_per_atom_of_its_element": {"Ta 5d": 0.39, "V 3d": 0.57, "Mo 4d": 0.33}}, "ground_state": {"method": "r²SCAN", "program": "our DFT code", "energy_above_hull_meV_per_atom": 53, "magnetic_order": "none"}, "notes_on_the_results": {"notes": ["Within 1.5 eV of the Fermi level the density of states, per eV and atom and averaged over about 0.1 eV, is highest (1.45) at −1.15 eV. It stays above half of that from −2.98 to −0.38 eV, which reaches beyond those 1.5 eV. Within 1.5 eV of the Fermi level it is lowest (0.45) at −0.05 eV."]}, "run_times": {"this_property": ["Our DFT code, r²SCAN single point with density of states (9 atoms, 567 k-points, 3,584-point k-mesh for the density of states): 58 s on 16 vCPUs (AMD EPYC)."]}}